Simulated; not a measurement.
{"formula": "Li4Mg2HgTl", "space_group": "P-4m2", "property": "plasma frequency and Fermi velocity", "method": {"name": "r²SCAN", "program": "The DFT code and BoltzTraP2 26.3.1", "known_error": "In our tests on 28 metals, its plasma frequencies missed the measured ones by 13% in the median and were mostly too high, most of all in the magnets Fe and FeSn, at 1.7 and 2.6 times the measured."}, "notes": ["BoltzTraP2 interpolated the bands from 330 irreducible k-points. The sums over the Fermi surface are at 300 K, without spin–orbit coupling. The plasma frequency is Drude's, unscreened. All electrons are taken to have one mean free path λ, which isn't calculated. Correlations that make electrons heavier are left out."], "values": {"plasma_frequency_eV": 6.11, "rms_fermi_velocity_1e5_m_per_s": 9.55, "resistivity_times_mean_free_path_1e-16_ohm_m2": 12.9, "lowest_plasma_frequency_eV": 5.65, "highest_plasma_frequency_eV": 6.32, "resistivity_times_mean_free_path_along_best_axis_1e-16_ohm_m2": 12.0, "resistivity_times_mean_free_path_along_worst_axis_1e-16_ohm_m2": 15.2}, "structure": {"cell": {"a": 4.767, "c": 6.656}, "sites": [["Li", "1a", 0, 0, 0], ["Li", "1c", 0.5, 0.5, 0.5], ["Li", "2g", 0, 0.5, 0.2455], ["Mg", "2g", 0, 0.5, 0.7577], ["Hg", "1b", 0.5, 0.5, 0], ["Tl", "1d", 0, 0, 0.5]], "relaxed_in": "r²SCAN", "starting_structure": "a calculated one from the Open Quantum Materials Database"}, "ground_state": {"method": "r²SCAN", "program": "dft", "energy_above_hull_meV_per_atom": 6, "magnetic_order": "none"}, "notes_on_the_results": {"notes": ["The plasma frequency is 6.32 eV in the ab plane and 5.65 along c, with a root mean square of 6.11. On their own k-mesh, these sums have 0.30 states per eV and atom at the Fermi level.", "The resistivity times λ is 12.0 × 10⁻¹⁶ Ω m² in the ab plane and 15.2 along c, with a harmonic mean of 12.9."]}, "run_times": {"this_property": ["r²SCAN single point with band energies, 2 runs (8 atoms, 294 k-points): 14 s (bands at 60 k-points) and 18 s (bands at 144 k-points) on 4 vCPUs (Intel Xeon).", "r²SCAN single point with band energies, 3 runs (8 atoms, 294 k-points): from 7 s (bands at 330 k-points) to 12 s (bands at 320 k-points) on 16 vCPUs (Intel Xeon), summing to 31 s.", "BoltzTraP2, band interpolation and Boltzmann transport, 3 runs (8 atoms): from 11 s (4 bands, 60 irreducible k-points) to 12 s (5 bands, 330 irreducible k-points) on 4 vCPUs (Intel Xeon), summing to 35 s.", "Together these used 13 vCPU-minutes."]}}